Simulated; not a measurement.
{"formula": "Cu2BeGeSe4", "space_group": "I-42m", "property": "plasma frequency and Fermi velocity", "method": {"name": "r²SCAN", "program": "The DFT code and BoltzTraP2 26.3.1", "known_error": "In our tests on 28 metals, its plasma frequencies missed the measured ones by 13% in the median and were mostly too high, most of all in the magnets Fe and FeSn, at 1.7 and 2.6 times the measured."}, "notes": ["The remaining notes are on the crystal's structure and ground state.", "r²SCAN puts Cu's and Ag's filled d levels too high, so such a compound's gap is typically 0.6 to 1.1 eV too narrow, and can close."], "caution": "Some of these results are doubtful; see the notes after them.", "structure": {"cell": {"a": 5.382, "c": 11.213}, "sites": [["Cu", "4d", 0, 0.5, 0.25], ["Be", "2a", 0, 0, 0], ["Ge", "2b", 0, 0, 0.5], ["Se", "8i", 0.238, 0.238, 0.1225]], "relaxed_in": "r²SCAN", "starting_structure": "a calculated one, made by putting other elements into a structure from the Materials Project or the Crystallography Open Database and relaxing it with the learned potential PET-OMat"}, "values": {"plasma_frequency_eV": null, "rms_fermi_velocity_1e5_m_per_s": null, "resistivity_times_mean_free_path_1e-16_ohm_m2": null}, "ground_state": {"method": "r²SCAN", "program": "dft", "energy_above_hull_meV_per_atom": 36, "magnetic_order": "none"}, "notes_on_the_results": {"notes": ["BoltzTraP2 interpolated the bands from 301 irreducible k-points. The sums over the Fermi surface are at 300 K, without spin–orbit coupling. The plasma frequency is Drude's, unscreened. All electrons are taken to have one mean free path λ, which isn't calculated. Correlations that make electrons heavier are left out. The figures below failed a check, so they are only a guide, and aren't given as values.", "The plasma frequency is 0.24 eV in the ab plane and 0.19 along c, with a root mean square of 0.22. The root-mean-square velocity is 1.94 × 10⁵ m/s.", "The resistivity times λ is 1900 × 10⁻¹⁶ Ω m² in the ab plane and 2500 along c, with a harmonic mean of 2100. A product of over 999 isn't given as a value, since it is only rough, and the k-mesh's noise can make it far too low.", "With under 0.02 states per eV and atom at the Fermi level the sums are unsure, since the k-meshes may miss or misjudge such small pockets of carriers. The valence and conduction bands overlap by next to nothing, if at all, so the number of carriers depends strongly on the temperature.", "A plasma frequency under 0.2 eV may be mostly the k-mesh's noise."]}, "run_times": {"this_property": ["r²SCAN single point with band energies, 2 runs (8 atoms, 288 k-points): 12 s (bands at 50 k-points) and 16 s (bands at 114 k-points) on 4 vCPUs (AMD EPYC).", "r²SCAN single point with band energies, 3 runs (8 atoms, 288 k-points): from 15 s to 46 s (both of those: bands at 320 k-points) on 16 vCPUs, summing to 77 s.", "BoltzTraP2, band interpolation and Boltzmann transport, 3 runs (8 atoms, 3 bands): from 3 s (50 irreducible k-points) to 3 s (301 irreducible k-points) on 4 vCPUs (AMD EPYC), summing to 9 s.", "Together these used 23 vCPU-minutes."]}}